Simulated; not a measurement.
{"formula": "AgTe", "space_group": "Pnma", "property": "relaxed structure and ground state", "method": {"name": "B3LYP", "program": "dft", "in_general": "The crystal is relaxed with density functional theory in a plane-wave PAW code, using B3LYP, a hybrid functional that was fitted to molecules, with a fifth of exact exchange, with spin. DFT starts from a learned potential's guess (PET-MAD or PET-OMat) where that lies near the starting structure, and from the starting structure too where the guess goes far. A few collinear magnetic orders are tried wherever a moment survives, and the relaxation keeps the starting symmetry unless such an order lowers it. All this is at 0 K, for perfectly ordered crystals, without zero-point energy, spin–orbit coupling, a Hubbard U or long-range dispersion forces. Here r²SCAN relaxes each crystal first and searches its magnetic orders. B3LYP then relaxes it again on a coarser k-mesh, and its energy is corrected to the usual mesh by the change that r²SCAN shows between the two. In HSE06, where we tested it, that leaves an error of about 2 meV per atom in an insulator, and up to 20 in a metal. Where both functionals give a crystal no moments and a gap of over 0.15 eV, and r²SCAN shows that the coarser mesh displaces its structure, that is corrected in the same way.", "caveats": ["Spin–orbit coupling, which is left out, may narrow this gap. In our tests on 257 tellurides, pooled over methods from PBE and r²SCAN to hybrids and G₀W₀, it took 0.2 eV off the gap in the median, and up to 0.6."]}, "structure": {"cell": {"a": 23.612, "b": 8.949, "c": 5.019}, "sites": [["Ag", "4c", 0.034, 0.25, 0.1029], ["Ag", "4c", 0.2855, 0.25, 0.4493], ["Ag", "8d", 0.0832, 0.0075, 0.4481], ["Te", "4c", 0.2212, 0.25, 0.946], ["Te", "4c", 0.4869, 0.25, 0.8982], ["Te", "8d", 0.1443, 0.0107, -0.0526]], "relaxed_in": "B3LYP", "starting_structure": "a measured one from the Crystallography Open Database", "before_relaxation": {"space_group": "Pnma", "cell": {"a": 20.1, "b": 8.882, "c": 4.614}, "sites": [["Ag", "4c", 0.0513, 0.25, 0.1669], ["Ag", "4c", 0.3442, 0.25, 0.2433], ["Ag", "8d", 0.0656, 0.0201, 0.6499], ["Te", "4c", 0.2368, 0.25, 0.851], ["Te", "4c", 0.4664, 0.25, 0.8417], ["Te", "8d", 0.1578, 0.0228, 0.0999]]}}, "values": {"volume_Å3_per_atom": 33.14, "density_g_per_cm3": 5.9, "formation_energy_eV_per_atom": -0.141, "band_gap_eV": 0.78, "least_direct_gap_eV": 0.78, "magnetic_order": "none"}, "measured": ["The calculation began from the structure of COD 9003495 (Bindi et al., American Mineralogist 89, 1043, 2004)."], "notes_on_the_results": {"notes": ["Relaxed AgTe: space group Pnma, 32 atoms in the primitive cell, 33.14 Å³ per atom, 5.90 g/cm³", "Neighbours: Ag1 has 4 Te (1 at 2.74, 1 at 2.75 and 2 at 3.46 Å) and 2 Ag at 3.01 Å [AgTe₄, with angles of 76, 96, 121 and 132°]. Ag2 has 4 Te (2 at 2.86, 1 at 2.92 and 1 at 2.95 Å) [AgTe₄ tetrahedron, angles 107 to 118°]. Ag3 has 4 Te at 2.85 to 3.24 Å and 1 Ag at 3.01 Å [AgTe₄, with angles of 98 to 123°]. Te1 has 2 Te at 2.81 Å and 2 Ag at 2.92 and 2.95 Å. Te2 has 6 Ag (4 at 2.74 to 2.85 and 2 at 3.24 Å). Te3 has 1 Te at 2.81 Å and 4 Ag (3 at 2.86 to 2.90 and 1 at 3.46 Å).", "Formation energy: −0.141 eV per atom, from fcc Ag (space group Fm-3m) and trigonal Te (space group P3_121).", "Magnetism: no moments. No lower state with moments came from a search in r²SCAN, or from a start with high spins in B3LYP.", "r²SCAN had relaxed the crystal to 26.81 Å³ per atom.", "Band gap (B3LYP): 0.78 eV, direct, at Γ. Spin–orbit coupling, which is left out, may narrow this gap. In our tests on 257 tellurides, pooled over methods from PBE and r²SCAN to hybrids and G₀W₀, it took 0.2 eV off the gap in the median, and up to 0.6. On this structure r²SCAN has no gap."]}, "run_times": {"this_calculation": ["The learned potential PET-MAD, first guess at the structure, which DFT may not use (32 atoms): 17 s on 4 vCPUs (Intel Xeon).", "r²SCAN single point, 2 runs (32 atoms): 50 s (12 k-points, spin-polarised) and 51 s (8 k-points) on 4 vCPUs.", "r²SCAN single point, 4 runs (32 atoms): from 18 s (48 k-points) to 67 s (128 k-points) on 16 vCPUs, summing to 2.5 min.", "r²SCAN relaxation (32 atoms, 24 k-points, 9 steps): 1.8 min on 16 vCPUs (Intel Xeon).", "B3LYP single point (32 atoms, 4 k-points): 91 s on 16 vCPUs (AMD EPYC).", "B3LYP single point, 2 runs (32 atoms): 41 s (6 k-points) and 61 s (4 k-points, spin-polarised) on 32 vCPUs (AMD EPYC).", "B3LYP single point (32 atoms, 4 k-points): 3.2 min on 16 vCPUs (AMD EPYC).", "B3LYP single point, 2 runs (32 atoms): 3.5 min (4 k-points, spin-polarised) and 3.9 min (6 k-points) on 32 vCPUs (AMD EPYC).", "PBEsol+U single point (32 atoms, 6 k-points, spin-polarised): 24 s on 4 vCPUs (AMD EPYC).", "B3LYP relaxation (32 atoms, 4 k-points, 13 steps): 8.2 min on 16 vCPUs (Intel Xeon).", "B3LYP relaxation (32 atoms, 8 k-points, 5 steps): 3.0 min on 32 vCPUs (AMD EPYC).", "r²SCAN single point with band energies, 2 runs (32 atoms, 48 k-points): 49 s (bands at 4 k-points) and 90 s (bands at 65 k-points) on 16 vCPUs (Intel Xeon).", "B3LYP single point with band energies, 2 runs (32 atoms, 6 k-points): 80 s (bands at 3 k-points) and 85 s (bands at 5 k-points) on 32 vCPUs (AMD EPYC).", "Together these used 13 vCPU-hours."]}}